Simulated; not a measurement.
{"formula": "FeBr2", "space_group": "P-3m1", "property": "relaxed structure and ground state", "method": {"name": "PBE0", "program": "dft", "in_general": "The crystal is relaxed with density functional theory in a plane-wave PAW code, using PBE0, a hybrid functional with a quarter of exact exchange, with spin. DFT starts from a learned potential's guess (PET-MAD or PET-OMat) where that lies near the starting structure, and from the starting structure too where the guess goes far. A few collinear magnetic orders are tried wherever a moment survives, and the relaxation keeps the starting symmetry unless such an order lowers it. All this is at 0 K, for perfectly ordered crystals, without zero-point energy, spin–orbit coupling, a Hubbard U or long-range dispersion forces. Here r²SCAN relaxes each crystal first and searches its magnetic orders. PBE0 then relaxes it again on a coarser k-mesh, and its energy is corrected to the usual mesh by the change that r²SCAN shows between the two. In HSE06, where we tested it, that leaves an error of about 2 meV per atom in an insulator, and up to 20 in a metal. Where both functionals give a crystal no moments and a gap of over 0.15 eV, and r²SCAN shows that the coarser mesh displaces its structure, that is corrected in the same way."}, "caution": "Some of these results are doubtful; see the notes after them.", "values": {"volume_Å3_per_atom": 29.39, "density_g_per_cm3": 4.06, "formation_energy_eV_per_atom": -1.029, "band_gap_eV": 4.32, "magnetic_order": "antiferromagnetic", "net_spin_moment_μB_per_formula_unit": 0.0, "largest_atomic_spin_moment_μB": 3.64}, "structure": {"cell": {"a": 3.794, "c": 7.073}, "sites": [["Fe", "1a", 0, 0, 0], ["Br", "2d", "1/3", "2/3", 0.209]], "relaxed_in": "PBE0", "starting_structure": "a measured one from the Crystallography Open Database", "before_relaxation": {"space_group": "P-3m1", "cell": {"a": 3.776, "c": 6.227}, "sites": [["Fe", "1a", 0, 0, 0], ["Br", "2d", "1/3", "2/3", 0.2381]]}}, "measured": ["Measured at an unlisted temperature: a = 3.776 Å and c = 6.227 Å (Zeitschrift für Kristallographie - New Crystal Structures 216, 510, 2001; COD 8101148). The relaxed volume is 14.7% larger. In the measured cell, the relaxed fractional coordinates put every atom within 0.19 Å of its measured place."], "notes_on_the_results": {"notes": ["Relaxed FeBr₂: space group P-3m1, 3 atoms in the primitive cell, 29.39 Å³ per atom, 4.06 g/cm³", "Neighbours: Fe has 6 Br at 2.64 Å [FeBr₆ octahedron]. Br has 3 Fe at 2.64 Å. The shortest Fe–Fe distance is 3.79 Å.", "The strongest bonds, judged by their lengths, form layers, and the shortest contact between those is Br–Br at 4.66 Å.", "DFT ends in this structure both from the starting structure and from a learned potential's guess. Those two relaxations were in r²SCAN, from whose result PBE0 went on.", "Formation energy: −1.029 eV per atom, from ferromagnetic bcc Fe (space group Im-3m) and solid Br₂ (space group Cmce).", "Magnetism: undecided, since the states that were compared may fill their orbitals differently. The results here are for the one that ends lowest, which is antiferromagnetic, with no net moment. That doubt is from r²SCAN's search. Spins are opposed in 2/3 of the Fe–Fe pairs at 3.79 Å. The moments within atomic spheres, whose radii are about 0.4 of each atom's shortest bond and so grow with it, are Fe ±3.64 μB. r²SCAN searched the magnetic orders from 12 collinear starts, and its best with opposed spins was then relaxed in PBE0, as were parallel spins. In PBE0 it lies 1.2 meV per Fe below them, give or take 12 on these k-meshes, which is too little to rank them. The order that can't be ranked against this one has a net moment. So that difference isn't given as the energy between orders.", "The d or f electrons can settle in several states. Started from orbitals that a U had ordered, they end 5 meV per atom lower than from the usual start, before PBE0 moves any atom, and that state is given. The U itself isn't in the result.", "This state strains the crystal by up to 1.1%, which is averaged out in the structure above. Before that averaging, Fe has 6 Br (4 at 2.63 and 2 at 2.66 Å).", "r²SCAN had relaxed the crystal to 26.48 Å³ per atom.", "Band gap (PBE0): 4.32 eV on the run's own k-mesh. The search for edges between its points didn't find this state of the orbitals again, so the gap may be smaller."], "on_the_method": {"caveats": ["The search for edges between its points didn't find this state of the orbitals again, so the gap may be smaller."]}}, "run_times": {"this_calculation": ["r²SCAN single point, 19 runs: from 4 s (3 atoms, 144 k-points, spin-polarised) to 41 s (6 atoms, 144 k-points, spin-polarised, light settings) on 4 vCPUs, summing to 4.7 min.", "r²SCAN single point, 3 runs (spin-polarised): from 13 s (12 atoms, 72 k-points, light settings) to 32 s (3 atoms, 2,400 k-points) on 16 vCPUs, summing to 61 s.", "r²SCAN relaxation, 3 runs (3 atoms, spin-polarised): from 15 s (240 k-points, 5 steps) to 2.4 min (576 k-points, 11 steps) on 4 vCPUs, summing to 3.0 min.", "r²SCAN relaxation, 7 runs (spin-polarised): from 31 s (6 atoms, 560 k-points, 2 steps) to 1.9 min (12 atoms, 72 k-points, 15 steps) on 16 vCPUs, summing to 7.5 min.", "PBE0 single point, 5 runs (spin-polarised): from 34 s (3 atoms, 192 k-points) to 13 min (12 atoms, 48 k-points) on 16 vCPUs (AMD EPYC), summing to 32 min.", "PBEsol+U single point, 8 runs (spin-polarised): from 1 s (3 atoms, 36 k-points) to 7 s (12 atoms, 9 k-points) on 4 vCPUs, summing to 29 s.", "PBEsol+U search for the lowest filling of the orbitals, 2 runs (spin-polarised, light settings): 20 s (12 atoms, 9 k-points) and 23 s (3 atoms, 36 k-points) on 4 vCPUs (Intel Xeon).", "PBE0 relaxation, 4 runs (spin-polarised): from 3.3 min (3 atoms, 108 k-points, 2 steps) to 37 min (12 atoms, 48 k-points, 10 steps) on 16 vCPUs, summing to 56 min.", "r²SCAN single point with band energies, 2 runs (12 atoms, 120 k-points, spin-polarised): 11 s (bands at 23 k-points) and 32 s (bands at 110 k-points) on 16 vCPUs.", "PBE0 single point with band energies (12 atoms, 30 k-points, bands at 2 k-points, spin-polarised): 8.3 min on 16 vCPUs (AMD EPYC).", "Together these used 29 vCPU-hours."]}}